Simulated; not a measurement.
{"material": "amorphous SiO₂/largely crystalline HfO₂ with an oxide layer of Bi, at 10.9×10¹⁴ cations/cm²", "family": "thinner and thicker dipole layers between amorphous silica and largely crystalline hafnia", "design": {"dopant": "Bi", "codopant": null, "share": 50, "cations": 12}, "added_cations_1e14_per_cm2": {"Bi": 10.88}, "method": "Learned potentials made this structure. NEP89 quenched the two films, and PET-MAD relaxed them, and then, with every mass set to 25 u, melted the middle of the stack at 5000 K, held it at 3200 K for 4.5 ps, cooled it to 1400 K in 9 ps and then to 100 K, and relaxed it. r²SCAN at 500 eV (PAW, Γ point, dipole correction) then relaxed it for up to 12 steps, towards 0.12 eV/Å. Atoms tagged 0 stayed where the potentials put them, and those tagged 2 moved as one body. The undoped stacks' and crystalline oxides' values were calculated beforehand in the DFT code, with the same PAW files. A threshold shift is the vacuum step of a blank, which is the same stack with a layer of HfO₂, less this stack's. The blank's layer has as many cations as this one. What HSE06 adds to the blank is taken from a blank with eight. No cell was tested for whether bonds still join the silica to the hafnia.", "check_against_measurements": "At this dose the method failed its check. With La, Al and Y, mean shifts from the blank were 0.37 V off, where predicting no shift gives 0.29, though the three came out in the measured order. From the stack with no layer, which wasn't the check's zero, they were 0.20 V off. The measured values were interpolated or scaled from other doses, and the other elements and quantities are unchecked at this one. No measured shift was compared for Bi.", "limits": "There is no silicon channel, gate metal or fixed charge, and the layer was put at the interface by hand. The potentials have no explicit long-range electrostatics. PET-MAD's energies favour large dipoles more than r²SCAN's do, so it probably exaggerates differences between layers. The slab's free faces can set its gap. The melt's height is fixed by an assumed volume for each oxide, which the added thickness mostly repeats.", "note": "This is one small glass. Its step scatters from glass to glass by 0.6 to 1.2 V, depending on the layer, so only the mean of many is a prediction. A state's shares are as the DFT code divides it among the atoms, and another division would give other shares.", "zero_of_the_shifts": "The blank only adds HfO₂ to HfO₂, which should shift nothing, yet its vacuum step lies 0.41 ± 0.05 V from that of the stack with no layer, for an unknown cause. So the zero of these shifts is unsure by about that much, and those from the blank were mostly more negative than the measured ones.", "threshold_shift_of_all_cells_V": {"mean": -0.987, "standard_error": 0.062, "cells": 127, "mean_from_the_stack_with_no_layer": -0.577}, "r2SCAN": {"vacuum_step_hafnia_less_silica_eV": -0.263, "slab_gap_eV": 2.96, "highest_filled_state_shares": {"Si": 0.0, "O": 0.83, "Hf": 0.03, "Bi": 0.14}, "lowest_empty_state_shares": {"Si": 0.01, "O": 0.44, "Hf": 0.01, "Bi": 0.54}, "threshold_shift_V": -1.424, "largest_force_left_eV_per_angstrom": 0.162, "dopants": {"Bi": {"effective_coordination_number": 4.15, "oxygen_bond_angstrom": 2.237, "share_of_its_oxygens_on_Si": 0.07, "share_of_its_oxygens_on_Hf": 0.62}}, "Si_O_Si_bridges": 47, "oxygens_on_one_Si": 2, "O_O_bonds": 0}, "structure_from_the_learned_potentials": {"cell_angstrom": [10.5, 10.5, 31.0], "elements": "Si O Si O O O O O O Si O O O O Si Si O Si O Si O O O O Si O Si Si O O Si O O Si Si Si O O O Si O Si O O O Si Si Si Si O O O O O O O O O O O Si Si O O Si O O Si O O O O Hf O O O O O O O O O O O Hf Hf Hf O Hf O O O O O Hf Hf O O Hf O Hf O O O Hf O O O O Hf Hf O O Hf O O O O Hf Hf O O Hf Hf O O Hf O O Hf O O O Hf Hf O O O Hf O Hf O Hf O O Bi O Bi O Bi O Bi O Bi O Bi O O O O Bi O Bi O Bi O O O O Bi O Bi Bi O", "tags": "111010101100101011100001100001100000100110101101111001101110001000011100111121222112111212221112212122221211222122212111211211122111122112212222111111111111111111111111111111", "positions_angstrom": [[5.05, 9.625, 11.412], [10.461, 0.829, 10.133], [2.331, 8.673, 11.366], [9.895, 1.526, 6.081], [10.222, 7.691, 16.82], [2.95, 8.216, 5.359], [3.752, 6.514, 16.468], [3.954, 6.67, 8.784], [8.582, 3.152, 12.709], [0.098, 0.366, 11.679], [7.539, 0.433, 5.313], [5.524, 9.154, 5.284], [6.481, 9.617, 12.198], [8.316, 4.594, 7.725], [7.905, 9.449, 11.401], [4.426, 3.384, 8.607], [3.352, 2.478, 12.475], [7.223, 4.57, 8.896], [1.81, 2.558, 10.397], [0.412, 2.685, 6.624], [1.203, 8.597, 7.27], [1.874, 0.763, 8.249], [1.94, 2.366, 6.208], [7.359, 6.073, 9.548], [8.143, 6.314, 10.949], [10.326, 4.081, 6.059], [7.068, 9.426, 5.754], [8.041, 10.284, 8.354], [0.317, 2.795, 8.253], [5.248, 8.768, 10.033], [1.783, 2.754, 12.022], [9.375, 7.399, 7.305], [2.1, 6.208, 6.853], [9.219, 7.242, 5.687], [4.06, 9.236, 6.014], [2.875, 1.327, 7.059], [0.678, 1.613, 12.564], [3.12, 4.274, 8.279], [8.546, 5.795, 5.362], [7.402, 3.657, 11.757], [3.753, 8.924, 12.164], [1.636, 7.568, 6.081], [8.125, 7.852, 11.418], [5.764, 4.244, 8.254], [7.554, 3.516, 10.125], [4.67, 2.268, 11.536], [8.265, 1.59, 6.19], [4.078, 8.276, 9.012], [0.536, 6.718, 10.394], [4.512, 3.07, 10.167], [7.729, 10.081, 9.919], [0.289, 7.352, 5.154], [3.415, 0.221, 6.015], [9.727, 5.901, 10.869], [2.716, 8.768, 9.787], [9.588, 9.929, 8.018], [6.01, 2.9, 12.23], [4.741, 0.69, 11.18], [9.165, 10.21, 12.125], [7.849, 1.303, 7.768], [10.303, 8.498, 8.068], [2.657, 5.803, 8.328], [1.442, 5.866, 9.39], [7.112, 9.356, 7.386], [8.732, 4.411, 6.181], [4.313, 8.902, 7.565], [8.168, 8.371, 5.153], [0.995, 1.731, 9.256], [1.279, 9.779, 11.85], [10.476, 8.047, 9.616], [4.19, 2.051, 7.704], [7.878, 3.098, 5.688], [0.744, 9.97, 20.363], [6.263, 0.829, 19.95], [0.729, 5.978, 22.146], [5.648, 4.522, 16.02], [0.729, 4.292, 25.846], [4.194, 3.252, 21.989], [4.23, 4.293, 25.846], [0.73, 9.542, 25.847], [9.482, 1.883, 23.837], [4.246, 0.777, 22.167], [4.262, 8.438, 21.557], [7.73, 9.54, 25.846], [7.8, 9.977, 20.427], [4.137, 4.647, 20.553], [6.006, 7.415, 21.679], [4.232, 9.541, 25.846], [2.502, 7.426, 21.615], [5.981, 9.858, 24.027], [5.979, 1.885, 23.837], [9.482, 9.858, 24.026], [7.814, 8.54, 21.941], [9.525, 5.959, 13.83], [0.689, 4.703, 20.51], [2.48, 8.391, 25.417], [4.227, 7.101, 25.784], [2.405, 3.416, 20.139], [9.481, 3.141, 25.419], [9.509, 3.447, 19.978], [4.231, 5.726, 24.316], [7.733, 4.292, 25.847], [7.733, 7.099, 25.787], [4.232, 1.851, 25.793], [9.503, 7.368, 21.74], [2.48, 4.61, 24.028], [9.493, 0.664, 20.314], [2.441, 5.959, 20.164], [9.481, 4.605, 24.024], [5.981, 3.141, 25.42], [9.481, 8.39, 25.418], [7.65, 0.691, 22.161], [0.731, 7.099, 25.791], [4.232, 0.479, 24.321], [2.475, 7.137, 23.833], [4.166, 5.992, 22.169], [0.731, 1.85, 25.792], [2.313, 0.826, 20.12], [7.715, 4.678, 20.554], [9.325, 3.782, 17.698], [2.482, 1.888, 23.838], [9.518, 8.591, 19.945], [9.491, 2.096, 21.714], [2.481, 3.143, 25.421], [0.78, 0.692, 22.162], [0.696, 0.17, 18.242], [2.505, 2.032, 21.766], [5.982, 4.608, 24.028], [5.982, 7.134, 23.835], [5.913, 1.96, 21.742], [7.706, 5.991, 22.18], [0.686, 3.236, 21.941], [7.756, 3.199, 21.917], [7.732, 0.476, 24.319], [0.73, 5.728, 24.317], [0.55, 4.909, 18.323], [5.92, 5.89, 20.294], [7.731, 1.849, 25.789], [0.732, 0.478, 24.32], [2.219, 8.6, 19.816], [7.733, 5.725, 24.317], [9.484, 7.134, 23.835], [5.981, 8.391, 25.416], [2.482, 9.862, 24.029], [8.693, 4.566, 15.962], [7.085, 5.524, 14.709], [7.342, 5.31, 11.968], [1.662, 6.636, 17.727], [8.117, 9.821, 18.124], [8.468, 7.779, 18.148], [5.915, 3.36, 20.189], [9.58, 0.562, 16.919], [6.87, 7.346, 15.858], [0.213, 7.382, 14.693], [7.563, 4.657, 18.467], [3.698, 4.977, 15.002], [8.268, 2.016, 17.755], [1.405, 5.913, 15.525], [4.833, 6.399, 14.044], [4.753, 8.537, 17.641], [5.657, 5.881, 17.88], [0.112, 2.536, 16.726], [2.163, 1.954, 18.261], [1.305, 4.127, 12.666], [10.098, 3.876, 14.125], [4.127, 1.124, 18.0], [6.385, 8.536, 19.924], [1.523, 7.262, 11.61], [9.415, 5.955, 20.284], [4.907, 8.216, 15.574], [0.722, 8.522, 21.873], [5.98, 2.334, 18.233], [4.357, 9.635, 19.444], [4.265, 4.447, 18.459]]}, "structure_after_r2SCAN": {"cell_angstrom": [10.5, 10.5, 31.0], "elements": "Si O Si O O O O O O Si O O O O Si Si O Si O Si O O O O Si O Si Si O O Si O O Si Si Si O O O Si O Si O O O Si Si Si Si O O O O O O O O O O O Si Si O O Si O O Si O O O O Hf O O O O O O O O O O O Hf Hf Hf O Hf O O O O O Hf Hf O O Hf O Hf O O O Hf O O O O Hf Hf O O Hf O O O O Hf Hf O O Hf Hf O O Hf O O Hf O O O Hf Hf O O O Hf O Hf O Hf O O Bi O Bi O Bi O Bi O Bi O Bi O O O O Bi O Bi O Bi O O O O Bi O Bi Bi O", "tags": "111010101100101011100001100001100000100110101101111001101110001000011100111121222112111212221112212122221211222122212111211211122111122112212222111111111111111111111111111111", "positions_angstrom": [[5.05, 9.614, 11.405], [10.457, 0.804, 10.121], [2.34, 8.65, 11.35], [9.895, 1.526, 6.081], [9.864, 7.167, 16.877], [2.95, 8.216, 5.359], [3.34, 6.234, 16.149], [3.954, 6.67, 8.784], [8.564, 3.04, 12.639], [0.092, 0.325, 11.666], [7.539, 0.433, 5.313], [5.524, 9.154, 5.284], [6.477, 9.603, 12.19], [8.316, 4.594, 7.725], [7.899, 9.424, 11.392], [4.426, 3.384, 8.607], [3.327, 2.457, 12.463], [7.224, 4.56, 8.898], [1.778, 2.554, 10.409], [0.412, 2.685, 6.624], [1.203, 8.597, 7.27], [1.874, 0.763, 8.249], [1.94, 2.366, 6.208], [7.372, 6.052, 9.553], [8.143, 6.279, 10.969], [10.326, 4.081, 6.059], [7.068, 9.426, 5.754], [8.041, 10.284, 8.354], [0.317, 2.795, 8.253], [5.256, 8.759, 10.026], [1.739, 2.722, 12.042], [9.375, 7.399, 7.305], [2.1, 6.208, 6.853], [9.219, 7.242, 5.687], [4.06, 9.236, 6.014], [2.875, 1.327, 7.059], [0.682, 1.543, 12.566], [3.12, 4.274, 8.279], [8.546, 5.795, 5.362], [7.402, 3.6, 11.727], [3.758, 8.903, 12.155], [1.636, 7.568, 6.081], [8.104, 7.829, 11.396], [5.764, 4.244, 8.254], [7.538, 3.479, 10.091], [4.646, 2.252, 11.527], [8.265, 1.59, 6.19], [4.085, 8.274, 9.012], [0.535, 6.71, 10.387], [4.486, 3.052, 10.157], [7.721, 10.079, 9.914], [0.289, 7.352, 5.154], [3.415, 0.221, 6.015], [9.737, 5.897, 10.894], [2.726, 8.776, 9.773], [9.588, 9.929, 8.018], [5.984, 2.876, 12.21], [4.726, 0.673, 11.164], [9.164, 10.166, 12.113], [7.849, 1.303, 7.768], [10.303, 8.498, 8.068], [2.657, 5.803, 8.328], [1.42, 5.86, 9.36], [7.112, 9.356, 7.386], [8.732, 4.411, 6.181], [4.313, 8.902, 7.565], [8.168, 8.371, 5.153], [0.986, 1.725, 9.262], [1.274, 9.739, 11.815], [10.474, 8.041, 9.611], [4.19, 2.051, 7.704], [7.878, 3.098, 5.688], [0.027, 9.239, 20.261], [5.558, 0.12, 19.772], [-0.037, 5.263, 22.094], [5.195, 4.085, 15.986], [-0.017, 3.566, 25.76], [3.489, 2.545, 21.892], [3.485, 3.566, 25.76], [-0.016, 8.815, 25.761], [8.736, 1.157, 23.751], [3.526, 0.062, 22.061], [3.503, 7.725, 21.52], [6.984, 8.814, 25.76], [7.109, 9.227, 20.316], [3.42, 3.987, 20.479], [5.265, 6.731, 21.617], [3.486, 8.814, 25.76], [1.77, 6.756, 21.596], [5.235, 9.132, 23.941], [5.233, 1.159, 23.751], [8.736, 9.131, 23.94], [7.095, 7.827, 21.859], [9.233, 5.72, 13.961], [-0.065, 3.972, 20.494], [1.734, 7.664, 25.331], [3.481, 6.374, 25.698], [1.711, 2.705, 20.058], [8.736, 2.415, 25.333], [8.774, 2.732, 19.922], [3.485, 4.999, 24.23], [6.987, 3.565, 25.761], [6.987, 6.373, 25.701], [3.486, 1.125, 25.708], [8.783, 6.656, 21.675], [1.734, 3.884, 23.942], [8.784, -0.049, 20.214], [1.669, 5.24, 20.189], [8.736, 3.879, 23.938], [5.235, 2.414, 25.334], [8.736, 7.664, 25.332], [6.904, -0.033, 22.038], [-0.015, 6.373, 25.705], [3.486, -0.248, 24.235], [1.729, 6.41, 23.747], [3.426, 5.261, 22.087], [-0.014, 1.124, 25.706], [1.607, 0.093, 20.032], [6.983, 3.99, 20.472], [8.702, 3.144, 17.693], [1.737, 1.162, 23.753], [8.821, 7.876, 19.89], [8.746, 1.357, 21.63], [1.735, 2.416, 25.335], [0.048, -0.026, 22.065], [0.003, -0.494, 18.152], [1.785, 1.304, 21.677], [5.236, 3.882, 23.943], [5.236, 6.408, 23.749], [5.161, 1.25, 21.633], [6.971, 5.278, 22.1], [-0.045, 2.495, 21.876], [6.967, 2.473, 21.776], [6.986, -0.251, 24.233], [-0.016, 5.001, 24.231], [-0.102, 4.242, 18.352], [5.204, 5.192, 20.23], [6.985, 1.123, 25.703], [-0.014, -0.248, 24.234], [1.395, 7.759, 19.655], [6.987, 4.999, 24.231], [8.738, 6.407, 23.749], [5.235, 7.664, 25.331], [1.736, 9.136, 23.944], [8.327, 4.11, 15.986], [6.75, 5.018, 14.673], [7.335, 5.254, 11.947], [1.399, 5.807, 17.994], [7.522, 9.094, 18.035], [8.036, 7.064, 17.953], [5.089, 2.652, 19.976], [8.886, -0.108, 16.833], [6.538, 6.819, 15.81], [0.086, 6.947, 14.89], [6.861, 3.972, 18.381], [3.338, 4.58, 14.806], [7.566, 1.351, 17.67], [0.971, 5.168, 15.474], [4.62, 5.924, 13.871], [4.464, 8.159, 17.42], [5.084, 5.394, 17.79], [-0.566, 1.859, 16.751], [1.46, 1.242, 18.178], [1.242, 4.057, 12.733], [9.982, 3.694, 14.27], [3.447, 0.436, 17.883], [5.617, 7.861, 19.873], [1.558, 7.229, 11.57], [8.678, 5.235, 20.22], [4.626, 7.774, 15.368], [0.008, 7.832, 21.827], [5.38, 1.6, 18.087], [3.758, 9.004, 19.223], [3.293, 4.373, 18.335]]}, "run_times": ["melt and quench of 2 cells with the learned potential PET-MAD, 64 runs (174 atoms): 2,103 to 5,799 s each on 4 vCPUs (AMD EPYC, Intel Xeon).", "r²SCAN relaxation, 127 runs (174 atoms): 125 to 728 s each on 16 vCPUs (AMD EPYC, Intel Xeon).", "HSE06 single point, 4 runs (174 atoms): 515 to 901 s each on 16 vCPUs (AMD EPYC)."]}